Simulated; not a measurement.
{"formula": "TiTeO3F2", "space_group": "P2_1/m", "property": "Bader charges", "method": {"name": "r²SCAN+rVV10, with Bader's analysis of the density", "program": "our DFT code", "known_error": "In our tests on over 100 crystals, our DFT code's and VASP's mean charges of an element differed by 0.01 e in the median, and by about 0.3 e at most, in perchlorates, where our DFT code's match a calculation with all the electrons."}, "notes": ["Sites are numbered by element in the order of the structure's list, and are given only where an element's atoms differ by 0.05 e or more.", "A Bader charge is not an oxidation state: in a salt it's usually smaller, and in an alloy it also counts how the atoms share the space.", "Our own script averages the atoms' charges, and gives any maximum of the density on a bond between two like atoms of a non-metal or metalloid to those atoms.", "The values leave out spin–orbit coupling.", "The remaining notes are on the crystal's structure and ground state.", "In a wide-gap oxide of Ti, V, Nb, Ta, Mo or W, the gap in r²SCAN+rVV10 is typically 0 to 15% below the measured edge of absorption, by our tests."], "caution": "The crystal's structure or ground state is in some doubt; see the notes after the results.", "structure": {"cell": {"a": 6.505, "b": 7.378, "c": 8.6, "beta": 111.72}, "sites": [["Ti", "4f", 0.1169, 0.0115, 0.2442], ["Te", "2e", 0.3661, 0.25, 0.7663], ["Te", "2e", 0.5958, 0.25, 0.2319], ["O", "2e", 0.057, 0.25, 0.2542], ["O", "2e", 0.5528, 0.25, 0.998], ["O", "4f", 0.1782, 0.0609, 0.7775], ["O", "4f", 0.3983, 0.0593, 0.221], ["F", "2a", 0, 0, 0], ["F", "2e", 0.8114, 0.25, 0.7774], ["F", "4f", 0.2388, 0.5268, 0.4698]], "relaxed_in": "r²SCAN+rVV10", "starting_structure": "a calculated one from the Materials Project"}, "values": {"mean_charges_e": {"Ti": 2.45, "Te": 2.54, "O": -1.19, "F": -0.72}, "charges_of_unlike_sites_e": {"O1": -1.09, "O2": -1.22, "O3": -1.21, "O4": -1.2, "F1": -0.72, "F2": -0.75, "F3": -0.69}, "mean_basin_volumes_Å3": {"Ti": 6.7, "Te": 16.9, "O": 14.4, "F": 14.4}}, "ground_state": {"method": "r²SCAN+rVV10", "program": "our DFT code", "energy_above_hull_meV_per_atom": 0, "magnetic_order": "none"}, "notes_on_the_results": {"notes": ["The remaining notes are on the crystal's structure and ground state.", "The crystal's relaxation moved far from the starting structure.", "The crystal's relaxation began in space group P2_1/c with 56 atoms in the primitive cell, and ended within 0.03 Å of the higher symmetry of space group P2_1/m."]}, "run_times": {"this_property": ["Our DFT code, r²SCAN+rVV10 single point with Bader charges (28 atoms, 120 k-points): 16 s on 16 vCPUs (AMD EPYC)."]}}